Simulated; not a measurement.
{"formula": "Pr3NbO4Cl6", "space_group": "P6_3/m", "property": "band gap under pressure", "method": {"name": "r²SCAN, from cells of slightly less and more volume with the shape and atoms relaxed, at 0 K", "program": "our DFT code", "known_error": "In our tests of r²SCAN on nine mostly stiff crystals without moments, the gap's dE/d ln V was on average 1.0 eV from the measured one and its dE/dP 7 meV per GPa, though a soft crystal's error per GPa can be many times that; none of those tests used our PAW files with 4f in the core."}, "notes": ["With 4f held in the core, the band edges are those of the other electrons, and the real crystal may have a 4f level between them.", "The remaining notes are on the crystal's structure and ground state.", "Pr is calculated as trivalent, with its 4f electrons held in the core, so their moment and levels are left out. Its PAW file is pslibrary's, regenerated with an added f projector that was set by agreement with VASP.", "Pr's filled 4f level can really lie above the anions' bands, and narrow the gap greatly.", "The gap in r²SCAN is usually too narrow, unless a real 4f level lies inside it."], "caution": "Some of these results are doubtful; see the notes after them.", "values": {"gap_slope_with_pressure_meV_per_GPa": 20.9, "gap_slope_with_log_volume_eV": -1.26, "least_direct_gap_slope_with_log_volume_eV": -1.32, "hydrostatic_bulk_modulus_GPa": 60.5}, "structure": {"cell": {"a": 12.829, "c": 3.978}, "sites": [["Pr", "6h", 0.3966, 0.115, 0.25], ["Nb", "2c", "1/3", "2/3", 0.25], ["O", "2d", "2/3", "1/3", 0.25], ["O", "6h", 0.2012, 0.6925, 0.25], ["Cl", "6h", 0.1018, 0.2479, 0.25], ["Cl", "6h", 0.4445, 0.3734, 0.25]], "relaxed_in": "r²SCAN", "starting_structure": "a calculated one from the Materials Project"}, "ground_state": {"method": "r²SCAN", "program": "our DFT code", "energy_above_hull_meV_per_atom": 9, "band_gap_eV": 3.58, "magnetic_order_without_4f_moments": "none"}, "notes_on_the_results": {"notes": ["With 2% less and more volume (steps of 0.02 in ln V), and the shape and atoms relaxed, the pressure changes by +1.30 and −1.12 GPa, which is a bulk modulus of 60.5 GPa. Each 1% of volume changes a by 0.45% and c by 0.09%.", "The r²SCAN gap changes by +26 meV when squeezed and by −25 meV when stretched, so dE/d ln V is −1.26 eV and dE/dP is 20.9 meV per GPa.", "The least direct gap changes by +27 meV when squeezed and by −26 meV when stretched, so its dE/d ln V is −1.32 eV and its dE/dP is 21.8 meV per GPa.", "Its elastic constants didn't settle whether the structure is mechanically stable, and these results are for it with its symmetry kept."]}, "run_times": {"this_property": ["Our DFT code, r²SCAN relaxation in a fixed cell, 5 runs (28 atoms, 90 k-points): from 20 s (1 step) to 33 s (5 steps) on 16 vCPUs (AMD EPYC), summing to 2.1 min.", "Our DFT code, r²SCAN single point with band energies, 3 runs (28 atoms, 24 k-points, bands at 34 k-points): 14 to 18 s each on 16 vCPUs (AMD EPYC), summing to 47 s.", "Together these used 47 vCPU-minutes."]}}